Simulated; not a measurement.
{"formula": "MgZnSe2", "space_group": "P3m1", "property": "band gap", "method": {"name": "HSE06, without phonons or spin–orbit coupling, but for the values that name the coupling", "program": "dft", "known_error": "In our tests on 150 semiconductors to which it gave 1 to 4 eV, HSE06 missed the measured gap by 0.3 eV on average, and was up to about 1 eV too narrow in ionic ones."}, "notes": ["The change that spin–orbit coupling makes to the gap is from HSE06 made self-consistent with it.", "In our tests on 16 gaps under 4 eV, HSE06 with the coupling was 0.2 eV narrower than measured on average, and it can be 1 eV narrower in an ionic crystal."], "caution": "The crystal's structure or ground state is in some doubt; see the notes after the results.", "structure": {"cell": {"a": 4.086, "c": 6.706}, "sites": [["Mg", "1a", 0, 0, 0], ["Zn", "1b", "1/3", "2/3", 0.4989], ["Se", "1a", 0, 0, 0.6157], ["Se", "1b", "1/3", "2/3", 0.1341]], "relaxed_in": "r²SCAN+rVV10", "starting_structure": "a calculated one from the Open Quantum Materials Database"}, "values": {"band_gap_eV": 2.78, "gap_type": "direct", "valence_top_at": "Γ", "conduction_bottom_at": "Γ", "least_direct_gap_eV": 2.78, "band_gap_with_spin_orbit_eV": 2.64, "least_direct_gap_with_spin_orbit_eV": 2.64}, "ground_state": {"method": "r²SCAN+rVV10", "program": "dft", "energy_above_hull_meV_per_atom": 33, "band_gap_eV": 2.24, "magnetic_order": "none"}, "notes_on_the_results": {"notes": ["The remaining notes are on the crystal's structure and ground state.", "Another structure of this formula, one from Alexandria in space group Pna2_1, lies 9 meV per atom below the crystal."]}, "run_times": {"this_property": ["HSE06 single point (4 atoms, 144 k-points): 8 s on 16 vCPUs (AMD EPYC).", "r²SCAN+SOC single point with band energies (4 atoms, 75 k-points, with a search for the band edges over many further k-points): 5 s on 16 vCPUs (AMD EPYC).", "HSE06+SOC single point (4 atoms, 144 k-points): 44 s on 16 vCPUs (AMD EPYC).", "r²SCAN single point, 2 runs (4 atoms): 5 s (450 k-points) and 6 s (144 k-points) on 4 vCPUs (AMD EPYC).", "r²SCAN single point with band energies, 2 runs (4 atoms, 144 k-points): 4 s (bands at 4 k-points) and 6 s (bands at 82 k-points) on 4 vCPUs (AMD EPYC).", "Together these used 17 vCPU-minutes."]}}